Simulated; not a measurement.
{"formula": "RhAu2Zn4", "space_group": "I4/mmm", "property": "electric field gradients and quadrupole couplings", "method": {"name": "r²SCAN", "program": "dft", "known_error": "These runs use's own PAW data, which differ from the ground state's."}, "notes": ["The gradients are for atoms at rest. Vzz is the tensor's principal value of largest size. A coupling is the size of eQVzz/h, for the isotope's tabulated quadrupole moment Q (Stone, IAEA, INDC(NDS)-0833, 2021).", "Spin–orbit coupling is left out, which can move the gradients at and beside Au. In our tests it moved some heavy elements' by next to nothing, and Bi's in Bi₂Se₃ by over half."], "caution": "Some of these results are doubtful; see the notes after them.", "structure": {"cell": {"a": 4.287, "c": 12.209}, "sites": [["Rh", "2a", 0, 0, 0], ["Au", "4e", 0, 0, 0.2429], ["Zn", "8g", 0, 0.5, 0.1095]], "relaxed_in": "r²SCAN", "starting_structure": "a calculated one from the Alexandria database"}, "values": {"sites": {"Rh": {"Vzz_1e21_V_per_m2": null}, "Au": {"Vzz_1e21_V_per_m2": -7.76, "asymmetry": 0.0, "Vzz_axis": "along c (towards a neighbouring Rh)", "isotope": "197Au", "quadrupole_coupling_size_MHz": 103, "highest_NQR_line_MHz": 51.3}, "Zn": {"Vzz_1e21_V_per_m2": 5.42, "asymmetry": 0.7, "isotope": "67Zn", "quadrupole_coupling_size_MHz": 16.0, "highest_NQR_line_MHz": 4.45}}}, "ground_state": {"method": "r²SCAN", "program": "dft", "energy_above_hull_meV_per_atom": 98, "magnetic_order": "none"}, "notes_on_the_results": {"notes": ["In 10²¹ V/m², Vzz comes out as −1.31 (asymmetry 0.00) at Rh. That isn't given as a value, since it changes much with the k-points.", "At Au, a coarser mesh of k-points changes the gradient by 10%.", "By Löwdin's projections in the DFT code, Au's d orbitals hold 9.79 electrons, and dxy + dx²−y² − (dxz + dyz)/2 − dz² is 0.00, with z along the axis of Vzz. These counts move charge from anions to cations, so they compare only between sites with like neighbours, and to about 0.03 electron. A positive imbalance makes Vzz more positive, but uneven p orbitals, which aren't counted, often outweigh it.", "The gradient at Au is less sure than the known error says. Those of linear gold(I) were 11 to 38% too small, and those of square-planar gold(III) up to 1.9 mm/s off, most of all where the measured one is near zero.", "At Zn, a coarser mesh of k-points may change the gradient by up to a quarter, or by 0.04 × 10²¹ V/m² where it is small."]}, "run_times": {"this_property": ["r²SCAN single point with electric field gradients (7 atoms, 4,000 k-points): 29 s on 4 vCPUs (Intel Xeon).", "r²SCAN single point with electric field gradients on a coarser k-mesh as a check (7 atoms, 1,728 k-points): 17 s on 4 vCPUs (Intel Xeon).", "r²SCAN single point (7 atoms, 800 k-points): 24 s on 4 vCPUs (Intel Xeon).", "Together these used 4.7 vCPU-minutes."]}}